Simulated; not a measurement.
{"formula": "SrAgO2", "space_group": "P4/mmm", "property": "relaxed structure and formation energy", "method": {"name": "r²SCAN", "program": "dft", "known_error": "On oxides and halides in our tests, it missed measured formation enthalpies by 0.07 eV per atom and volumes by 1% on average. Its competing phases and elements may have used any of our builds. Put on one zero, their energies agreed within 0.13 meV per atom in nine of ten, but about one magnetic run in fifty ended in another state."}, "notes": ["The hull is built from a list of measured and predicted phases of these elements, in the same method. Most of those were relaxed by a learned potential and then loosely by DFT, which in a few left the potential's cell as it was.", "In our tests the cohesive energies of 22 transition metals missed by 0.4 eV per atom on average, and a compound carries its elements' errors in proportion.", "The states at the Fermi level are averaged over about 0.1 eV.", "The formation energy is relative to fcc Ag, fcc Sr (ferromagnetic in r²SCAN, unlike the real metal; the moments lower that metal by about 8 meV per Sr atom) and O₂ molecules."], "caution": "Some of these results are doubtful; see the notes after them.", "values": {"formation_energy_eV_per_atom": -1.664, "energy_above_hull_meV_per_atom": 0, "cohesive_energy_eV_per_atom": 4.25, "band_gap_eV": 0.0, "states_at_fermi_level_per_eV_per_atom": 0.15, "unenhanced_sommerfeld_coefficient_mJ_per_K2_per_mol_of_atoms": 0.35, "density_g_per_cm3": 6.37, "volume_Å3_per_atom": 14.82, "magnetic_order": "none", "dimensions_of_bonding": 3, "is_polar": false, "nearest_neighbours_Å": {"Ag–O": 2.1, "Sr–O": 2.69}, "neighbours": {"Ag": "4 O at 2.10 Å [AgO₄ square]", "Sr": "8 O at 2.69 Å [SrO₈ cube]", "O": "2 Ag at 2.10 Å (180° apart) and 4 Sr at 2.69 Å"}, "shortest_distances_of_other_pairs_Å": {"Ag–Ag": 3.36, "Sr–Sr": 3.36, "Ag–Sr": 3.41}, "lowest_mixture_of_other_formulas": [{"formula": "Sr2AgO3", "space_group": "Immm", "share_of_atoms": 0.6, "formation_energy_eV_per_atom": -2.111, "structure_is_by_analogy": true}, {"formula": "SrAg3O4", "space_group": "Pm-3n", "share_of_atoms": 0.4, "formation_energy_eV_per_atom": -0.976, "structure_is_from": "OQMD"}], "energy_above_that_mixture_meV_per_atom": -7}, "structure": {"cell": {"a": 4.198, "c": 3.363}, "sites": [["Ag", "1a", 0, 0, 0], ["Sr", "1d", 0.5, 0.5, 0.5], ["O", "2f", 0, 0.5, 0]], "relaxed_in": "r²SCAN", "before_relaxation": {"source": "a guess, made by putting other elements into another crystal's structure, and relaxing or resizing it with learned potentials", "space_group": "Cmme", "cell": {"a": 8.146, "b": 8.592, "c": 3.484}, "sites": [["Ag", "4e", 0.25, 0.25, 0], ["Sr", "4d", 0, 0, 0.5], ["O", "4a", 0.25, 0, 0], ["O", "4g", 0, 0.25, 0.0868]]}}, "notes_on_the_results": {"notes": ["DFT reaches this structure both by itself and after a learned potential has taken the relaxation's first steps. No distortion of lower symmetry was looked for, except any that an order of spins or orbitals brings, so the crystal may be unstable against one.", "The crystal's relaxation began in space group Cmme with 8 atoms in the primitive cell, and ended within 0.03 Å of the higher symmetry of space group P4/mmm.", "Through its 4 O, Ag shares edges with 8 Sr, and corners with 4 Ag (Ag–O–Ag 180°). Through its 8 O, Sr shares faces with 2 Sr, edges with 8 Ag and 4 Sr, and corners with 8 Sr.", "Learned potentials relaxed some other structures of this formula and put them higher, and DFT didn't calculate them, so one may still be lower. The nearest is in space group C2/m, and is estimated to lie about 15 meV per atom higher.", "The relaxed crystal is itself among the listed phases, one built by analogy with a form of BaAgO₂.", "No lower state came from starting with parallel or opposed spins.", "By the formula's charges, there are holes on its Ag or its anions, which r²SCAN may spread too far. So the real crystal may have moments or a gap, as most other salts with such holes do in our calculations."]}, "run_times": {"relaxation_and_ground_state": ["The learned potential PET-MAD, first guess at the structure, which DFT may not use (8 atoms): 10 s on 4 vCPUs (AMD EPYC).", "r²SCAN single point, 23 runs: from 4 s (4 atoms, 300 k-points, light settings) to 39 s (16 atoms, 96 k-points, spin-polarised, light settings) on 4 vCPUs (Intel Xeon), summing to 6.1 min.", "r²SCAN relaxation, 3 runs: from 8 s (8 atoms, 350 k-points, 6 steps) to 13 s (8 atoms, 720 k-points, 6 steps) on 16 vCPUs, summing to 29 s.", "r²SCAN relaxation, 2 runs: 14 s (4 atoms, 686 k-points, 4 steps) and 20 s (8 atoms, 128 k-points, 5 steps) on 4 vCPUs (Intel Xeon).", "r²SCAN single point with band energies (4 atoms, 768 k-points, bands at 326 k-points): 11 s on 4 vCPUs (Intel Xeon).", "Together these used 36 vCPU-minutes."]}}